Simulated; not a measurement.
{"material": "amorphous SiO₂ on GaAs", "family": "amorphous insulators on silicon, germanium and other cubic channels", "design": {"channel": "GaAs", "host": "Si", "guest": null, "share": 0.3, "nitrogen": 0}, "what": "one periodic stack of amorphous SiO₂ and GaAs(001), with two interfaces", "formula": "Ga48As40O110Si49", "method": "A stack is periodic, with two abrupt interfaces on GaAs(001), and has no native oxide, interlayer, hydrogen or fixed charge. Both of the channel's faces end in Ga. The insulator has just enough extra anions to take the electrons of the faces' cut bonds. The insulator was melted and quenched between the faces by the learned potential PET-MAD, with every mass set to 25 u, under restraints that keep the channel whole, its back bonds free of anions, the anions apart and the film unpolarised. Then r²SCAN relaxed it for up to about eight steps at one k-point, with the channel's inner planes held, and lined up the two sides by the potentials at their atoms. The insulator's edges are medians over 6 cells of the glass alone, which PET-MAD quenched and r²SCAN relaxed. They are from PBE0 with 1/ε∞ of exact exchange, in one snapshot of PET-MAD's zero-point and 300 K vibrations. The channel's edges are HSE06's at r²SCAN's lattice, with the valence edge raised as spin–orbit coupling raises r²SCAN's. The code is our DFT code, but for the channel's lattice and spin–orbit shift and the glass's ε∞, which are VASP's.", "check_against_measurements": {"summary": "This method failed its check, against internal photoemission from one group on 12 channels and photoemission from seven groups on silicon. Between channels, a change in the insulator's conduction edge over the channel's valence edge was 0.68 eV off (root mean square), where 0.5 was allowed and predicting no change gives 0.70. A change of insulator was 0.69 eV off for electrons, against 0.64, and 0.87 for holes, against 0.92. Without silica, both were about twice as far off as predicting no change. Against internal photoemission, the conduction edges of insulators other than silica lay 0.5 eV too low on silicon, on average, and 0.5 eV too high on germanium. Barriers for holes were 0.7 eV too high on average, and Al₂O₃'s and HfO₂'s on silicon 0.9 to 2.3 eV too high. Nine of the alloy channels weren't compared, SiGe among them. The channel's gap, which the barrier for electrons subtracts, is unchecked, as are the density, the permittivity and the bonds.", "properties": {}}, "caveats": ["The potential feels no long-range field, and it sets where the ions near the interface end up, and so the interface's dipole. Melting eight pairs again in r²SCAN moved their mean barriers by up to 0.7 eV, and the standard errors leave that out.", "A stack has a gap if r²SCAN gives it over 0.3 eV at its one k-point. The others are averaged in, and the mean is unsound if they are the majority.", "By our own rule, a cell is partly crystallised if its cations' strongest Bragg peak is over half a perfect crystal's. Glassy ones have 0.15 to 0.4 of it, and some lie between.", "The hybrid's gaps of these glasses can miss those of real films by about 2 eV either way. Silica's is 9.9 eV against a measured 8.9 (Afanas'ev and Stesmans, 2000)."], "this_stack": {"electron_barrier_ev": 1.685, "hole_barrier_ev": 6.913, "r2scan_gap_at_one_k_point_ev": 0.322}, "mean_of_all_stacks": {"electron_barrier_ev": 3.263, "hole_barrier_ev": 5.335, "percent_with_a_gap": 100.0}, "partly_crystallised": false, "strongest_bragg_peak_of_the_cations": 0.163, "mean_atom_of_the_channel_faces": {"bonds_to_insulator_anions": 1.875, "bonds_to_insulator_cations": 0.062, "bonds_along_the_face": 0.0, "share_with_under_four_bonds": 0.25}, "largest_force_left_ev_angstrom": 0.075, "quench_ps": 13.8, "structure_from_learned_potential": {"lattice_angstrom": [[11.336, 0.0, 0.0], [0.0, 11.336, 0.0], [0.0, 0.0, 33.627]], "sites_fractional": [["Ga", 0.9457, 0.9774, 0.4273], ["Ga", 0.2777, 0.2467, 0.4223], ["Ga", 0.9962, 0.4821, 0.4169], ["Ga", 0.2707, 0.7743, 0.4172], ["Ga", 0.4901, 0.9705, 0.4139], ["Ga", 0.7794, 0.2899, 0.4294], ["Ga", 0.4874, 0.4922, 0.4121], ["Ga", 0.7475, 0.7446, 0.4257], ["As", 0.1324, 0.3589, 0.3798], ["As", 0.3818, 0.1192, 0.3769], ["As", 0.1091, 0.8783, 0.3837], ["As", 0.3617, 0.6225, 0.3751], ["As", 0.6335, 0.3725, 0.3805], ["As", 0.8621, 0.1285, 0.3839], ["As", 0.6258, 0.853, 0.3756], ["As", 0.8773, 0.6272, 0.381], ["Ga", 0.9986, 0.242, 0.3392], ["Ga", 0.2429, 0.9994, 0.3386], ["Ga", 0.9997, 0.7507, 0.338], ["Ga", 0.2417, 0.4907, 0.3361], ["Ga", 0.5036, 0.2497, 0.3371], ["Ga", 0.7466, 0.9961, 0.3387], ["Ga", 0.4947, 0.7427, 0.3349], ["Ga", 0.7514, 0.504, 0.338], ["As", 0.125, 0.125, 0.295], ["As", 0.375, 0.375, 0.295], ["As", 0.125, 0.625, 0.295], ["As", 0.375, 0.875, 0.295], ["As", 0.625, 0.125, 0.295], ["As", 0.875, 0.375, 0.295], ["As", 0.625, 0.625, 0.295], ["As", 0.875, 0.875, 0.295], ["Ga", 0.0, 0.0, 0.2528], ["Ga", 0.25, 0.25, 0.2528], ["Ga", 0.0, 0.5, 0.2528], ["Ga", 0.25, 0.75, 0.2528], ["Ga", 0.5, 0.0, 0.2528], ["Ga", 0.75, 0.25, 0.2528], ["Ga", 0.5, 0.5, 0.2528], ["Ga", 0.75, 0.75, 0.2528], ["As", 0.125, 0.375, 0.2107], ["As", 0.375, 0.125, 0.2107], ["As", 0.125, 0.875, 0.2107], ["As", 0.375, 0.625, 0.2107], ["As", 0.625, 0.375, 0.2107], ["As", 0.875, 0.125, 0.2107], ["As", 0.625, 0.875, 0.2107], ["As", 0.875, 0.625, 0.2107], ["Ga", 0.0, 0.25, 0.1686], ["Ga", 0.25, 0.0, 0.1686], ["Ga", 0.0, 0.75, 0.1686], ["Ga", 0.25, 0.5, 0.1686], ["Ga", 0.5, 0.25, 0.1686], ["Ga", 0.75, 0.0, 0.1686], ["Ga", 0.5, 0.75, 0.1686], ["Ga", 0.75, 0.5, 0.1686], ["As", 0.125, 0.125, 0.1264], ["As", 0.375, 0.375, 0.1264], ["As", 0.125, 0.625, 0.1264], ["As", 0.375, 0.875, 0.1264], ["As", 0.625, 0.125, 0.1264], ["As", 0.875, 0.375, 0.1264], ["As", 0.625, 0.625, 0.1264], ["As", 0.875, 0.875, 0.1264], ["Ga", 0.9956, 0.0043, 0.082], ["Ga", 0.2575, 0.2403, 0.0844], ["Ga", 0.9952, 0.5041, 0.0869], ["Ga", 0.2476, 0.7559, 0.0849], ["Ga", 0.4918, 0.0074, 0.0829], ["Ga", 0.7459, 0.2581, 0.0839], ["Ga", 0.506, 0.4964, 0.084], ["Ga", 0.7502, 0.7544, 0.084], ["As", 0.1297, 0.3815, 0.0511], ["As", 0.3876, 0.1427, 0.0379], ["As", 0.1235, 0.8747, 0.0397], ["As", 0.3888, 0.6409, 0.0466], ["As", 0.6143, 0.3671, 0.0388], ["As", 0.8867, 0.1533, 0.0397], ["As", 0.6254, 0.8812, 0.0422], ["As", 0.8872, 0.6338, 0.0419], ["Ga", 0.0406, 0.2863, 0.9958], ["Ga", 0.2792, 0.9878, 0.0058], ["Ga", 0.0419, 0.7174, 0.9965], ["Ga", 0.2643, 0.5046, 0.0141], ["Ga", 0.4652, 0.328, 0.9673], ["Ga", 0.719, 0.0535, 0.0133], ["Ga", 0.4795, 0.7779, 0.9994], ["Ga", 0.7578, 0.4957, 0.0107], ["O", 0.2486, 0.8687, 0.6241], ["O", 0.2484, 0.9724, 0.8596], ["O", 0.378, 0.1731, 0.7306], ["Si", 0.2819, 0.8178, 0.5106], ["O", 0.1993, 0.6585, 0.5954], ["Si", 0.7884, 0.1777, 0.514], ["O", 0.7609, 0.6078, 0.6603], ["O", 0.4897, 0.5447, 0.4636], ["O", 0.6117, 0.1223, 0.9778], ["Si", 0.6751, 0.6589, 0.8624], ["Si", 0.7044, 0.91, 0.6321], ["O", 0.8403, 0.5186, 0.7268], ["O", 0.3544, 0.3836, 0.9989], ["Si", 0.4752, 0.5081, 0.7146], ["O", 0.2349, 0.1539, 0.4636], ["Si", 0.9502, 0.824, 0.731], ["O", 0.0172, 0.7842, 0.8662], ["O", 0.4742, 0.3735, 0.5168], ["O", 0.0993, 0.5649, 0.448], ["O", 0.7098, 0.668, 0.4723], ["O", 0.1007, 0.6074, 0.5265], ["O", 0.0242, 0.0525, 0.9134], ["O", 0.3846, 0.7407, 0.5315], ["O", 0.3169, 0.3704, 0.8578], ["O", 0.3568, 0.5717, 0.7284], ["O", 0.7778, 0.0886, 0.7789], ["O", 0.3085, 0.9509, 0.4989], ["O", 0.3599, 0.1125, 0.8064], ["O", 0.8038, 0.7754, 0.5334], ["Si", 0.6557, 0.0722, 0.9355], ["Si", 0.3036, 0.9819, 0.8162], ["O", 0.5068, 0.7287, 0.7677], ["O", 0.7663, 0.3482, 0.8991], ["Si", 0.1106, 0.7056, 0.561], ["O", 0.6328, 0.4071, 0.5806], ["Si", 0.136, 0.4409, 0.753], ["Si", 0.2868, 0.7312, 0.6242], ["O", 0.1377, 0.0752, 0.5312], ["O", 0.2763, 0.2537, 0.6625], ["O", 0.4769, 0.9536, 0.7387], ["O", 0.4092, 0.5491, 0.8125], ["O", 0.149, 0.0804, 0.6384], ["Si", 0.7774, 0.9462, 0.7824], ["O", 0.9646, 0.5096, 0.6599], ["O", 0.9275, 0.7213, 0.698], ["Si", 0.2706, 0.0035, 0.636], ["O", 0.3918, 0.26, 0.9247], ["O", 0.806, 0.7087, 0.8553], ["O", 0.2052, 0.7879, 0.908], ["O", 0.6335, 0.6078, 0.8194], ["O", 0.57, 0.1865, 0.772], ["O", 0.59, 0.7657, 0.8753], ["Si", 0.8859, 0.8362, 0.566], ["O", 0.2165, 0.3449, 0.7291], ["O", 0.3837, 0.363, 0.4415], ["Si", 0.1661, 0.222, 0.6321], ["O", 0.2383, 0.0115, 0.9352], ["Si", 0.1415, 0.8585, 0.7545], ["Si", 0.5113, 0.8687, 0.777], ["O", 0.9457, 0.9573, 0.5519], ["O", 0.5816, 0.4066, 0.9443], ["O", 0.2015, 0.9547, 0.7831], ["O", 0.6327, 0.1555, 0.8971], ["Si", 0.5376, 0.8258, 0.9156], ["O", 0.4413, 0.2911, 0.5878], ["O", 0.0136, 0.9785, 0.4753], ["O", 0.4402, 0.3779, 0.6991], ["O", 0.6677, 0.2264, 0.6311], ["Si", 0.2773, 0.9092, 0.9029], ["O", 0.352, 0.1544, 0.5317], ["Si", 0.256, 0.085, 0.5041], ["Si", 0.8823, 0.5911, 0.6877], ["O", 0.6048, 0.9974, 0.6124], ["O", 0.134, 0.5626, 0.7263], ["O", 0.0705, 0.5891, 0.9066], ["O", 0.5358, 0.11, 0.6807], ["O", 0.1223, 0.1623, 0.9749], ["O", 0.7444, 0.0419, 0.5094], ["Si", 0.2834, 0.3205, 0.9024], ["O", 0.8408, 0.3652, 0.6144], ["O", 0.599, 0.6864, 0.5492], ["Si", 0.4983, 0.4007, 0.5632], ["O", 0.1473, 0.5833, 0.9798], ["O", 0.0045, 0.3864, 0.7567], ["O", 0.4407, 0.5303, 0.5701], ["Si", 0.3244, 0.2951, 0.7042], ["O", 0.6429, 0.9042, 0.7902], ["Si", 0.1756, 0.5905, 0.4858], ["Si", 0.7375, 0.2302, 0.8752], ["O", 0.5613, 0.5121, 0.7524], ["O", 0.3927, 0.8597, 0.4331], ["O", 0.9314, 0.1659, 0.5151], ["Si", 0.8754, 0.3801, 0.7352], ["Si", 0.7079, 0.2113, 0.7854], ["O", 0.2665, 0.6746, 0.6679], ["Si", 0.4632, 0.6702, 0.5635], ["Si", 0.8846, 0.8257, 0.8565], ["Si", 0.4351, 0.048, 0.7064], ["O", 0.3629, 0.8738, 0.9833], ["O", 0.6146, 0.8604, 0.4971], ["O", 0.6974, 0.2581, 0.8301], ["O", 0.2365, 0.7256, 0.4742], ["Si", 0.8864, 0.0452, 0.905], ["O", 0.6167, 0.9392, 0.9277], ["O", 0.1991, 0.4584, 0.7956], ["O", 0.7942, 0.901, 0.4469], ["O", 0.9855, 0.7415, 0.5797], ["O", 0.7887, 0.5002, 0.9588], ["O", 0.4239, 0.7214, 0.608], ["O", 0.595, 0.0408, 0.448], ["Si", 0.0724, 0.7334, 0.9077], ["O", 0.0215, 0.3947, 0.9553], ["O", 0.8067, 0.8554, 0.6063], ["O", 0.8254, 0.8848, 0.7413], ["O", 0.3296, 0.998, 0.6805], ["O", 0.0526, 0.3003, 0.6403], ["O", 0.1802, 0.2198, 0.8987], ["O", 0.5372, 0.7316, 0.9511], ["Si", 0.0045, 0.0427, 0.5178], ["O", 0.7429, 0.0113, 0.6647], ["Si", 0.6362, 0.0982, 0.6468], ["Si", 0.724, 0.3052, 0.595], ["O", 0.8527, 0.1455, 0.8723], ["Si", 0.2446, 0.6482, 0.7142], ["O", 0.883, 0.3167, 0.6919], ["O", 0.2794, 0.4973, 0.4962], ["O", 0.846, 0.9161, 0.891], ["Si", 0.3279, 0.4309, 0.8154], ["O", 0.7308, 0.2534, 0.4794], ["O", 0.2437, 0.7708, 0.7383], ["O", 0.7506, 0.2218, 0.5582], ["O", 0.0596, 0.913, 0.7177], ["O", 0.5324, 0.5872, 0.6777], ["O", 0.2164, 0.2492, 0.5885], ["O", 0.8013, 0.0695, 0.9434], ["O", 0.1704, 0.8209, 0.5409], ["O", 0.8667, 0.9024, 0.8161], ["O", 0.6726, 0.555, 0.8936], ["Si", 0.4313, 0.202, 0.7791], ["Si", 0.6796, 0.7411, 0.5122], ["O", 0.2323, 0.4361, 0.9252], ["O", 0.4141, 0.8817, 0.9014], ["O", 0.3952, 0.3357, 0.7861], ["Si", 0.7008, 0.4513, 0.925], ["Si", 0.6845, 0.9659, 0.4744], ["Si", 0.1111, 0.496, 0.9408], ["Si", 0.9339, 0.3704, 0.6503], ["Si", 0.1406, 0.1185, 0.93], ["Si", 0.6371, 0.6661, 0.6635], ["O", 0.0039, 0.7729, 0.9476], ["O", 0.3586, 0.0741, 0.6061], ["O", 0.0281, 0.7778, 0.7698], ["O", 0.8964, 0.3876, 0.4417], ["Si", 0.4055, 0.4441, 0.4818], ["O", 0.7752, 0.3127, 0.7601], ["O", 0.4135, 0.8926, 0.8106], ["Si", 0.3441, 0.1911, 0.5774], ["Si", 0.5252, 0.6005, 0.7897], ["O", 0.6276, 0.8004, 0.6541]]}, "structure_after_r2scan": {"lattice_angstrom": [[11.336, 0.0, 0.0], [0.0, 11.336, 0.0], [0.0, 0.0, 33.627]], "sites_fractional": [["Ga", 0.947, 0.975, 0.4261], ["Ga", 0.2716, 0.2475, 0.4204], ["Ga", 0.9925, 0.4797, 0.4159], ["Ga", 0.2701, 0.7743, 0.4151], ["Ga", 0.487, 0.9687, 0.4136], ["Ga", 0.7774, 0.2906, 0.4286], ["Ga", 0.4866, 0.4948, 0.411], ["Ga", 0.747, 0.744, 0.4232], ["As", 0.1286, 0.3584, 0.3789], ["As", 0.3803, 0.119, 0.3771], ["As", 0.1078, 0.8781, 0.383], ["As", 0.36, 0.6218, 0.3743], ["As", 0.6317, 0.3732, 0.3806], ["As", 0.8611, 0.1281, 0.3841], ["As", 0.6235, 0.8533, 0.375], ["As", 0.8771, 0.6263, 0.3802], ["Ga", 0.9957, 0.2402, 0.3384], ["Ga", 0.243, 0.9992, 0.3381], ["Ga", 0.9992, 0.7496, 0.3371], ["Ga", 0.2397, 0.4891, 0.3354], ["Ga", 0.5025, 0.2494, 0.337], ["Ga", 0.7464, 0.9962, 0.3384], ["Ga", 0.4936, 0.7417, 0.3342], ["Ga", 0.7503, 0.503, 0.3375], ["As", 0.125, 0.125, 0.295], ["As", 0.375, 0.375, 0.295], ["As", 0.125, 0.625, 0.295], ["As", 0.375, 0.875, 0.295], ["As", 0.625, 0.125, 0.295], ["As", 0.875, 0.375, 0.295], ["As", 0.625, 0.625, 0.295], ["As", 0.875, 0.875, 0.295], ["Ga", 0.0, 0.0, 0.2528], ["Ga", 0.25, 0.25, 0.2528], ["Ga", 0.0, 0.5, 0.2528], ["Ga", 0.25, 0.75, 0.2528], ["Ga", 0.5, 0.0, 0.2528], ["Ga", 0.75, 0.25, 0.2528], ["Ga", 0.5, 0.5, 0.2528], ["Ga", 0.75, 0.75, 0.2528], ["As", 0.125, 0.375, 0.2107], ["As", 0.375, 0.125, 0.2107], ["As", 0.125, 0.875, 0.2107], ["As", 0.375, 0.625, 0.2107], ["As", 0.625, 0.375, 0.2107], ["As", 0.875, 0.125, 0.2107], ["As", 0.625, 0.875, 0.2107], ["As", 0.875, 0.625, 0.2107], ["Ga", 0.0, 0.25, 0.1686], ["Ga", 0.25, 0.0, 0.1686], ["Ga", 0.0, 0.75, 0.1686], ["Ga", 0.25, 0.5, 0.1686], ["Ga", 0.5, 0.25, 0.1686], ["Ga", 0.75, 0.0, 0.1686], ["Ga", 0.5, 0.75, 0.1686], ["Ga", 0.75, 0.5, 0.1686], ["As", 0.125, 0.125, 0.1264], ["As", 0.375, 0.375, 0.1264], ["As", 0.125, 0.625, 0.1264], ["As", 0.375, 0.875, 0.1264], ["As", 0.625, 0.125, 0.1264], ["As", 0.875, 0.375, 0.1264], ["As", 0.625, 0.625, 0.1264], ["As", 0.875, 0.875, 0.1264], ["Ga", 0.9949, 0.0053, 0.0825], ["Ga", 0.2582, 0.2403, 0.0849], ["Ga", 0.9969, 0.5025, 0.0861], ["Ga", 0.2465, 0.7555, 0.0852], ["Ga", 0.492, 0.0082, 0.0838], ["Ga", 0.744, 0.2603, 0.0834], ["Ga", 0.5046, 0.497, 0.0837], ["Ga", 0.7507, 0.7525, 0.0845], ["As", 0.1302, 0.3779, 0.049], ["As", 0.3923, 0.1479, 0.0386], ["As", 0.1199, 0.8735, 0.04], ["As", 0.3854, 0.6415, 0.0455], ["As", 0.6046, 0.3612, 0.038], ["As", 0.8859, 0.1523, 0.0389], ["As", 0.6236, 0.8771, 0.0428], ["As", 0.8841, 0.6319, 0.0411], ["Ga", 0.0322, 0.2833, 0.9947], ["Ga", 0.2847, 0.9853, 0.0133], ["Ga", 0.0336, 0.7211, 0.9957], ["Ga", 0.2585, 0.5076, 0.0125], ["Ga", 0.4522, 0.373, 0.9516], ["Ga", 0.7179, 0.0476, 0.0153], ["Ga", 0.4767, 0.7811, 0.9989], ["Ga", 0.7497, 0.4923, 0.0129], ["O", 0.25, 0.8725, 0.6213], ["O", 0.2401, 0.9645, 0.8542], ["O", 0.3714, 0.1773, 0.7284], ["Si", 0.2795, 0.8204, 0.5079], ["O", 0.1979, 0.6617, 0.5932], ["Si", 0.7858, 0.1758, 0.5119], ["O", 0.7534, 0.6155, 0.6546], ["O", 0.4833, 0.5474, 0.4629], ["O", 0.6119, 0.113, 0.9797], ["Si", 0.6768, 0.6694, 0.8583], ["Si", 0.6964, 0.914, 0.6288], ["O", 0.8255, 0.5282, 0.7222], ["O", 0.3598, 0.403, 0.9912], ["Si", 0.4692, 0.5115, 0.713], ["O", 0.2244, 0.1568, 0.4624], ["Si", 0.9461, 0.8305, 0.7266], ["O", 0.9992, 0.7818, 0.864], ["O", 0.4659, 0.3729, 0.5143], ["O", 0.0947, 0.5651, 0.4468], ["O", 0.7105, 0.6649, 0.4699], ["O", 0.094, 0.6106, 0.5251], ["O", 0.0175, 0.0471, 0.9102], ["O", 0.3845, 0.746, 0.529], ["O", 0.2848, 0.3806, 0.8517], ["O", 0.3511, 0.5763, 0.7261], ["O", 0.7699, 0.1017, 0.7731], ["O", 0.3043, 0.9552, 0.4978], ["O", 0.3527, 0.1177, 0.8042], ["O", 0.8058, 0.7716, 0.5312], ["Si", 0.6515, 0.073, 0.9362], ["Si", 0.3004, 0.9842, 0.8125], ["O", 0.511, 0.733, 0.7674], ["O", 0.7625, 0.3618, 0.8951], ["Si", 0.1078, 0.7092, 0.5591], ["O", 0.6282, 0.4054, 0.5763], ["Si", 0.1249, 0.4497, 0.7469], ["Si", 0.2883, 0.7352, 0.6204], ["O", 0.1331, 0.076, 0.5307], ["O", 0.2694, 0.2548, 0.6605], ["O", 0.4757, 0.9566, 0.7358], ["O", 0.3949, 0.5565, 0.8087], ["O", 0.1433, 0.0816, 0.6365], ["Si", 0.7783, 0.9599, 0.778], ["O", 0.9552, 0.512, 0.6569], ["O", 0.9189, 0.7271, 0.6941], ["Si", 0.2665, 0.0075, 0.6335], ["O", 0.3836, 0.281, 0.9143], ["O", 0.7866, 0.7363, 0.8377], ["O", 0.1885, 0.7892, 0.9047], ["O", 0.6184, 0.5949, 0.8216], ["O", 0.5607, 0.1995, 0.7703], ["O", 0.5844, 0.7657, 0.8738], ["Si", 0.8827, 0.8368, 0.5641], ["O", 0.2058, 0.3491, 0.7255], ["O", 0.3755, 0.3662, 0.4396], ["Si", 0.1577, 0.2237, 0.6306], ["O", 0.2343, 0.0144, 0.9285], ["Si", 0.1385, 0.8633, 0.7498], ["Si", 0.5136, 0.8744, 0.7748], ["O", 0.9413, 0.9597, 0.5515], ["O", 0.5671, 0.4484, 0.9272], ["O", 0.2027, 0.959, 0.7775], ["O", 0.6312, 0.1686, 0.9005], ["Si", 0.5293, 0.8277, 0.9136], ["O", 0.432, 0.2978, 0.5861], ["O", 0.0117, 0.9724, 0.4751], ["O", 0.4322, 0.3819, 0.6972], ["O", 0.6595, 0.2308, 0.6285], ["Si", 0.2666, 0.9065, 0.8989], ["O", 0.3441, 0.1595, 0.53], ["Si", 0.249, 0.0877, 0.5025], ["Si", 0.8722, 0.5975, 0.683], ["O", 0.5956, 0.0012, 0.6096], ["O", 0.1279, 0.5686, 0.719], ["O", 0.05, 0.5922, 0.9063], ["O", 0.5306, 0.1144, 0.6786], ["O", 0.1155, 0.1649, 0.9706], ["O", 0.7438, 0.0398, 0.5075], ["Si", 0.2617, 0.3274, 0.8965], ["O", 0.8348, 0.3653, 0.6113], ["O", 0.6001, 0.6852, 0.5467], ["Si", 0.4923, 0.4027, 0.56], ["O", 0.1376, 0.5859, 0.9782], ["O", 0.9928, 0.3982, 0.7511], ["O", 0.4383, 0.5334, 0.5675], ["Si", 0.3164, 0.2989, 0.7019], ["O", 0.6453, 0.9133, 0.7868], ["Si", 0.17, 0.5924, 0.4844], ["Si", 0.7324, 0.2379, 0.8755], ["O", 0.5532, 0.5149, 0.7512], ["O", 0.3895, 0.8585, 0.4341], ["O", 0.9289, 0.1652, 0.5129], ["Si", 0.8608, 0.3905, 0.732], ["Si", 0.6992, 0.2213, 0.7839], ["O", 0.2723, 0.679, 0.6642], ["Si", 0.4634, 0.6725, 0.5597], ["Si", 0.8773, 0.8389, 0.8495], ["Si", 0.4304, 0.052, 0.7043], ["O", 0.3642, 0.8832, 0.9836], ["O", 0.6161, 0.8585, 0.4956], ["O", 0.6896, 0.256, 0.8296], ["O", 0.2315, 0.7264, 0.4731], ["Si", 0.8791, 0.0461, 0.9029], ["O", 0.6013, 0.9481, 0.9225], ["O", 0.1856, 0.4741, 0.7892], ["O", 0.794, 0.8998, 0.4454], ["O", 0.9844, 0.7461, 0.5793], ["O", 0.7766, 0.4929, 0.9606], ["O", 0.4257, 0.7239, 0.6048], ["O", 0.5931, 0.0402, 0.4473], ["Si", 0.0548, 0.7363, 0.9065], ["O", 0.0085, 0.3969, 0.9556], ["O", 0.7969, 0.8555, 0.6034], ["O", 0.8241, 0.8961, 0.737], ["O", 0.3253, 0.0018, 0.6783], ["O", 0.0433, 0.2992, 0.6408], ["O", 0.1672, 0.2196, 0.8943], ["O", 0.5347, 0.7372, 0.95], ["Si", 0.0011, 0.0417, 0.5164], ["O", 0.7368, 0.0164, 0.6608], ["Si", 0.6285, 0.1023, 0.6437], ["Si", 0.7186, 0.3047, 0.5915], ["O", 0.848, 0.154, 0.8726], ["Si", 0.2419, 0.6525, 0.7096], ["O", 0.8653, 0.3235, 0.6892], ["O", 0.2735, 0.4997, 0.496], ["O", 0.8329, 0.9226, 0.8849], ["Si", 0.31, 0.4413, 0.8105], ["O", 0.7268, 0.2553, 0.4789], ["O", 0.2394, 0.7742, 0.7341], ["O", 0.749, 0.2152, 0.5571], ["O", 0.0571, 0.9168, 0.7128], ["O", 0.5301, 0.5888, 0.6764], ["O", 0.207, 0.254, 0.5872], ["O", 0.7972, 0.0629, 0.942], ["O", 0.1699, 0.8233, 0.5393], ["O", 0.876, 0.9269, 0.8107], ["O", 0.7239, 0.5847, 0.8921], ["Si", 0.4214, 0.2098, 0.7771], ["Si", 0.6813, 0.7385, 0.5094], ["O", 0.2122, 0.4391, 0.9213], ["O", 0.4012, 0.8697, 0.8982], ["O", 0.379, 0.3421, 0.7828], ["Si", 0.7052, 0.4706, 0.9206], ["Si", 0.6845, 0.9641, 0.4722], ["Si", 0.0947, 0.4994, 0.9403], ["Si", 0.9241, 0.3723, 0.6481], ["Si", 0.1335, 0.1167, 0.9265], ["Si", 0.6282, 0.6705, 0.659], ["O", 0.9916, 0.7795, 0.9468], ["O", 0.3528, 0.0816, 0.6044], ["O", 0.0242, 0.784, 0.7653], ["O", 0.8946, 0.3867, 0.4424], ["Si", 0.3976, 0.4461, 0.4795], ["O", 0.764, 0.3269, 0.7595], ["O", 0.4148, 0.9004, 0.8076], ["Si", 0.3354, 0.1975, 0.5753], ["Si", 0.5178, 0.6025, 0.789], ["O", 0.621, 0.8067, 0.6526]]}, "definitions": "The barrier for holes is the channel's valence edge less the insulator's, and that for electrons is the insulator's conduction edge less the channel's. By our own rule, the glass's valence edge passes over one filled level for every 20 anions, which in oxides usually puts it 0.2 to 0.7 eV under the highest, and with nitrogen can put it further. Its conduction edge passes over up to as many empty levels that are spread over fewer than ten atoms.", "run_times": ["r²SCAN and HSE06 on the channel's crystal in our DFT code (8 atoms): 46 s on 16 vCPUs (Intel Xeon).", "melt, quench and vibrations of the glass with PET-MAD, 6 runs (117 atoms): 2,438 to 2,602 s each on 4 vCPUs (AMD EPYC).", "r²SCAN relaxation of the glass in our DFT code, 6 runs (117 atoms): 114 to 294 s each on 16 vCPUs (AMD EPYC, Intel Xeon).", "levels of the glass in our DFT code, once with HSE06 and twice with dielectric-dependent PBE0, 6 runs (117 atoms): 205 to 374 s each on 16 vCPUs (AMD EPYC, Intel Xeon).", "melt and quench of the insulator on the channel with PET-MAD, 10 runs (247 atoms): 552 to 1,464 s each on 16 vCPUs (AMD EPYC, Intel Xeon).", "r²SCAN relaxation of the stack in our DFT code, 10 runs (247 atoms): 171 to 508 s each on 16 vCPUs (AMD EPYC, Intel Xeon)."]}